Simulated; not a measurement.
{"material": "amorphous HfAl₂O₅", "defect": "I in place of O", "method": "These results are calculated by density functional theory, in the hybrid HSE06 unless a key names another functional. The film is modelled by 6 periodic cells, with no surface, which were chosen from 8 for a low energy and a wide gap. First the learned potential PET-MAD-S 1.6 quenched them from the melt at about 70 K/ps, with springs to keep hot anions from pairing. r²SCAN then aged each by keeping whichever of over 100 local disturbances lowered it, and r²SCAN+rVV10 relaxed it to zero stress. Plain r²SCAN then relaxed its atoms once more. Each site is a random O atom of a cell. The film only relaxes about the defect, and isn't melted or annealed with it, so an impurity that was there during growth may be bonded otherwise. Our plane-wave PAW DFT code relaxed each charge at fixed volume and spin, first in r²SCAN (500 eV) from distorted starts and from the neighbouring charges' structures, and then in HSE06 (450 eV) from the best of those, at the k-point (¼, ¼, ¼), with Γ too for the band edges. Spin–orbit coupling and zero-point motion are left out. Charged cells have Kumagai and Oba's correction, and vertical levels that of Gake et al., both in our own code, with the film's dielectric constants from perturbation theory in r²SCAN, at Γ in one to three of its cells. A carrier that is trapped away from the defect gets a point charge of its own, even in a neutral cell. With a distant carrier the correction is rough, and can be off by more than the error stated below.", "known_error": "In our tests, mostly on vacancies, H and main-group guests in oxides and nitrides, a site's thermodynamic level in HSE06 moved by 0.05 eV in VASP at the same structures (root mean square), by 0.2 in a cell four times as large, and by 0.2 with 60% more starts, which moved a mean of six sites by 0.1. Most hardly moved, and a few by 1 eV or more. Those starts moved HSE06's vertical levels by 0.4 eV, and formation energies in both HSE06 and r²SCAN by 0.2, apart from two sites in Si₃N₄. Where we compared them, HSE06's gaps of such cells lay from about 1.5 eV under measured ones (SiO₂ and AlN) to about 1 over (Nb₂O₅), so whether a level near an edge is in a real film's gap isn't settled.", "check_against_measurements": "In HSE06, eleven vertical levels in amorphous oxides were 0.9 eV from measured absorption, photoemission and detrapping energies (root mean square), which misses our bar of 0.6, though an absorption also has the attraction that these leave out. The error in a change was 1.2 eV, against 2.1 for predicting none. HSE06's thermodynamic levels in two silicate glasses failed against redox potentials in melts: under 80% of pairs were in order, and changes were worse than predicting none. A melt compensates each charge and these cells don't, and the errors follow the defect's charge, by about 1 eV for each unit.", "definitions": "A level is the Fermi level at which two relaxed charges are equal in energy, whatever barrier lies between them. A vertical level keeps the atoms of its first charge, and has no attraction between electron and hole. Each method's edges are its own highest filled and lowest empty levels of the same cell with nothing added. They can be tail states, and they and the film's own traps can lie on the miscoordinated atoms that a fast quench leaves. U is the level at which a charge gains an electron less that at which it loses one. It is given only at sites where every carrier is on or beside the defect, so its mean needn't be the difference of the mean levels. A carrier counts as spread if under about half of it lies in a sphere of 15 atoms' volume. So small a cell can't hold a shallow, hydrogen-like state. A state with no unpaired electron is spin-restricted. Each method has its own state of each charge, which is the lowest that it found, except that one with a spread carrier has to be 0.7 eV lower to count, and one with a carrier trapped elsewhere 0.5 eV. Charges that weren't tried can be lower, as the film itself can trap further carriers. A bond is any contact within 0.45 Å of the covalent radii's sum that no third atom bridges at over 80°. But two cations, or two anions, that have two N or O neighbours in common count as bonded only if they share a filled orbital near the gap. Formation energies have the Fermi level at the method's own valence edge, and exchange atoms with solid I₂ and O₂ molecules. They leave out what the glass itself gained, where undoing the defect shows a gain. An atom's spin or share is that in its Voronoi cell. Where a state lists contacts between the film's cations, two that have an N or O neighbour in common appear only if they share a filled orbital near the gap. A real bond can be missing from that list.", "charges_tried": ["+1", "0", "−1"], "site": "2 of 6", "place_angstrom": [8.98, 3.76, 2.75], "bonds_of_the_O_that_was_there_in_r2scan": "Al at 1.78, Al at 1.82, Al at 1.91 Å", "the_host_cells_atoms_by_number_of_bonds_in_r2scan": {"Al": {"4": 13, "5": 8, "6": 7}, "Hf": {"6": 6, "7": 7, "8": 1}, "O": {"2": 2, "3": 49, "4": 19}}, "structure_before_relaxing_made_from_the_r2scan_host": {"lattice_angstrom": [[10.732, -0.236, -0.228], [-0.23, 10.615, 0.02], [-0.227, 0.023, 10.949]], "positions_angstrom": {"Al1": [4.7, 9.43, 9.65], "Al2": [2.92, 1.14, 8.83], "Al3": [5.49, 3.4, 0.52], "Al4": [5.31, 6.59, 3.25], "Al5": [2.24, 4.52, 8.93], "Al6": [5.73, 9.26, 7.14], "Al7": [6.22, 8.2, 0.74], "Al8": [2.58, 7.55, 4.81], "Al9": [5.25, 9.54, 4.17], "Al10": [9.05, 7.23, 0.06], "Al11": [7.95, 2.32, 3.15], "Al12": [4.5, 2.11, 3.25], "Al13": [7.86, 7.38, 3.32], "Al14": [5.04, 6.18, 6.59], "Al15": [5.91, 1.43, 9.15], "Al16": [9.43, 2.27, 7.7], "Al17": [-0.6, 1.37, 5.15], "Al18": [4.65, 0.27, 1.13], "Al19": [2.67, 4.89, 3.55], "Al20": [5.08, 3.78, 8.22], "Al21": [10.55, 3.86, 3.59], "Al22": [0.62, 2.43, 10.45], "Al23": [8.09, 4.91, 1.52], "Al24": [1.06, 1.83, 2.57], "Al25": [8.66, 4.99, 9.36], "Al26": [5.43, 4.01, 4.84], "Al27": [6.66, 6.83, 8.88], "Al28": [0.74, 5.28, 6.14], "Hf29": [8.53, -0.19, 9.1], "Hf30": [0.55, 10.45, 7.16], "Hf31": [2.9, 3.01, 6.3], "Hf32": [6.69, 1.67, 5.87], "Hf33": [3.79, 6.57, 0.07], "Hf34": [2.6, 7.97, 8.03], "Hf35": [10.46, 7.96, 4.89], "Hf36": [9.47, 9.7, 1.72], "Hf37": [1.23, 9.52, 10.48], "Hf38": [2.37, 10.08, 3.18], "Hf39": [0.43, 5.35, 0.76], "Hf40": [8.85, 2.06, 0.38], "Hf41": [9.8, 7.6, 8.19], "Hf42": [8.47, 5.2, 6.17], "O43": [7.37, 1.32, 10.04], "O44": [5.61, 3.12, 9.79], "O45": [8.56, 1.0, 2.12], "O46": [9.34, 3.96, -0.15], "O47": [6.26, 10.12, 8.63], "O48": [1.96, 6.53, 0.77], "O49": [9.52, 6.05, 1.44], "O50": [4.96, 7.33, 1.59], "O51": [9.13, 8.64, 3.42], "O52": [10.24, 9.81, 8.72], "O53": [1.07, 6.51, 4.94], "O54": [5.51, 7.72, 10.0], "O55": [2.69, 1.59, 3.19], "O56": [4.2, 3.96, 3.42], "O57": [10.38, 6.22, 6.79], "O58": [1.9, 4.11, 4.96], "O59": [4.45, 4.78, 0.48], "O60": [4.18, 9.16, 7.9], "O61": [0.35, -0.11, 5.1], "O62": [10.02, 4.21, 5.24], "O63": [8.95, 3.92, 7.9], "O64": [4.89, 0.15, 2.99], "O65": [1.16, 4.1, 10.24], "O66": [5.64, 5.45, 8.22], "O67": [8.44, 1.53, 4.71], "O68": [5.61, 9.82, 0.44], "O69": [3.46, 6.46, 3.61], "O70": [-0.24, 8.7, 0.62], "O71": [7.01, 5.95, 2.56], "O72": [1.09, 4.65, 2.64], "O73": [3.33, 3.12, 8.55], "O74": [2.4, 1.25, 7.08], "O75": [1.44, 8.68, 6.45], "O76": [8.18, 8.29, 9.41], "O77": [8.15, 6.2, 7.97], "O78": [7.16, 3.35, 1.19], "O79": [6.3, 2.51, 3.73], "O80": [7.91, 8.2, 1.21], "O81": [7.03, 3.76, 5.82], "O82": [9.57, 8.8, 6.56], "O83": [0.73, 0.12, 2.37], "O84": [0.29, 2.5, 1.15], "O85": [4.73, 2.02, 1.36], "O86": [9.45, 0.06, -0.01], "O87": [5.92, 10.25, 5.67], "O88": [3.42, 6.95, 6.39], "O89": [2.99, 6.09, 9.05], "O90": [5.65, 2.14, 7.56], "O91": [9.93, 6.18, 9.88], "O92": [-0.16, 1.77, 6.82], "O93": [1.49, 4.33, 7.38], "O94": [4.53, 2.18, 5.2], "O95": [6.24, 8.18, 3.67], "O96": [9.89, 1.83, 9.33], "O97": [4.4, 0.63, 9.7], "O98": [2.82, 10.04, 1.22], "O99": [1.99, 10.06, 8.61], "O100": [8.11, 1.12, 7.39], "O101": [6.15, 7.59, 7.14], "O102": [7.46, 5.95, 10.43], "O103": [1.76, 1.18, 10.21], "O104": [3.13, 8.56, 10.18], "O105": [1.31, 8.53, 3.74], "O106": [0.9, 7.92, 9.18], "O107": [0.13, 2.37, 3.92], "O108": [3.63, 9.02, 4.52], "O109": [5.69, 5.81, 4.9], "O110": [8.69, 6.62, 4.74], "O111": [4.43, 4.34, 6.48], "I112": [8.98, 3.76, 2.75]}}, "gap_in_hse06_ev": 5.89, "gap_in_r2scan_ev": 4.81, "levels": [{"charges": "+1/0", "above_valence_edge_in_hse06_ev": 5.23, "below_conduction_edge_in_hse06_ev": 0.66, "above_valence_edge_in_r2scan_ev": 4.39, "notes_on_hse06": ["Here the spin changes on the atoms beside the I, and hardly on the I itself."]}, {"charges": "0/−1", "above_valence_edge_in_hse06_ev": 4.39, "below_conduction_edge_in_hse06_ev": 1.49, "above_valence_edge_in_r2scan_ev": 3.62, "notes_on_hse06": ["Here the spin changes on the atoms beside the I, and hardly on the I itself."]}, {"charges": "+1/−1", "above_valence_edge_in_hse06_ev": 4.81, "below_conduction_edge_in_hse06_ev": 1.07, "above_valence_edge_in_r2scan_ev": 4.01}], "vertical_levels": [{"from_charge": "0", "to_charge": "+1", "above_valence_edge_in_hse06_ev": 3.16, "below_conduction_edge_in_hse06_ev": 2.73}, {"from_charge": "0", "to_charge": "−1", "above_valence_edge_in_hse06_ev": 6.25, "below_conduction_edge_in_hse06_ev": -0.37, "notes_on_hse06": ["Here it lies within the conduction band."]}, {"from_charge": "−1", "to_charge": "0", "above_valence_edge_in_hse06_ev": 3.06, "below_conduction_edge_in_hse06_ev": 2.83}], "u_by_charge_in_hse06_ev": {"0": -0.84}, "states_in_hse06": [{"charge": "+1", "unpaired_electrons": 0, "lowest_of_the_charges_tried_at_fermi_levels": "below 4.81 eV", "formation_energy_in_r2scan_ev": 4.75, "correction_included_in_hse06_ev": 0.43, "bonds_of_the_added_I": "Al at 2.52, Al at 2.58, Al at 2.59 Å", "unpaired_electrons_tried_in_either_method": [0], "starts": {"HSE06": 1, "r²SCAN": 11}, "largest_force_ev_per_angstrom": 0.031, "relaxed_positions_of_atoms_that_moved_over_0.15_angstrom": {"Al11": [7.94, 1.62, 3.33], "Al17": [-0.4, 1.3, 5.15], "Al19": [2.97, 4.73, 3.35], "Al21": [11.25, 3.95, 3.95], "Al23": [7.8, 5.21, 1.06], "Al28": [0.74, 5.44, 6.39], "Hf38": [2.25, 10.07, 3.28], "O45": [8.53, 0.81, 1.99], "O49": [9.46, 6.09, 1.29], "O53": [1.06, 6.29, 4.9], "O56": [4.54, 3.89, 3.35], "O58": [2.19, 3.99, 4.83], "O59": [4.31, 4.77, 0.56], "O61": [0.68, -0.09, 5.03], "O62": [10.25, 4.12, 5.5], "O64": [4.69, 0.03, 3.02], "O67": [8.58, 1.11, 4.83], "O71": [6.96, 6.17, 2.4], "O72": [1.35, 4.53, 2.57], "O78": [7.09, 3.56, 0.98], "O79": [6.34, 1.84, 3.79], "O80": [7.93, 8.29, 1.08], "O93": [1.65, 4.42, 7.38], "O105": [1.29, 8.38, 3.71], "I112": [8.8, 3.98, 3.1]}}, {"charge": "0", "unpaired_electrons": 1, "carriers": "on or beside the defect", "formation_energy_in_r2scan_ev": 9.14, "bonds_of_the_added_I": "Al at 2.55, Al at 2.58, Al at 2.61, Hf at 3.11 Å", "atoms_with_most_spin": [{"atom": "Hf40", "spin": 0.38, "from_the_added_atom_angstrom": 3.1, "bonds": "O at 1.96, O at 2.08, O at 2.17, O at 2.25, O at 2.29, O at 2.42, O at 2.85, I at 3.11 Å"}, {"atom": "Al11", "spin": 0.26, "from_the_added_atom_angstrom": 2.6, "bonds": "O at 1.69, O at 1.70, O at 1.77, I at 2.58 Å"}], "other_minima": [{"uncorrected_energy_over_this_in_hse06_ev": -0.43, "unpaired_electrons": 1, "carriers": "some trapped elsewhere in the film"}], "unpaired_electrons_tried_in_either_method": [1], "starts": {"HSE06": 2, "r²SCAN": 15}, "largest_force_ev_per_angstrom": 0.022, "relaxed_positions_of_atoms_that_moved_over_0.15_angstrom": {"Al3": [5.33, 3.45, 0.54], "Al10": [9.1, 7.3, -0.08], "Al11": [7.81, 1.56, 3.19], "Al13": [7.81, 7.42, 3.49], "Al17": [-0.56, 1.22, 5.05], "Al19": [2.9, 4.8, 3.38], "Al21": [11.19, 3.83, 3.93], "Al23": [7.77, 5.3, 1.1], "Al28": [0.77, 5.44, 6.34], "Hf33": [3.65, 6.62, 0.13], "Hf36": [9.55, 9.58, 1.66], "Hf40": [8.7, 2.1, 0.6], "O45": [8.98, 0.68, 2.33], "O49": [9.45, 6.09, 1.27], "O56": [4.46, 3.93, 3.36], "O58": [2.12, 4.05, 4.86], "O59": [4.21, 4.78, 0.54], "O61": [0.46, -0.2, 5.02], "O62": [10.26, 4.13, 5.47], "O64": [4.75, 0.04, 2.96], "O67": [8.44, 1.2, 4.81], "O70": [-0.2, 8.7, 0.46], "O71": [6.95, 6.22, 2.46], "O72": [1.3, 4.56, 2.6], "O78": [6.98, 3.75, 1.0], "O79": [6.27, 1.89, 3.8], "O80": [7.94, 8.29, 1.02], "O93": [1.63, 4.43, 7.39], "O96": [9.96, 1.72, 9.15], "O107": [0.26, 2.32, 3.97], "I112": [8.78, 3.95, 3.1]}}, {"charge": "−1", "unpaired_electrons": 0, "carriers": "on or beside the defect", "lowest_of_the_charges_tried_at_fermi_levels": "above 4.81 eV", "formation_energy_in_r2scan_ev": 12.76, "correction_included_in_hse06_ev": -0.19, "bonds_of_the_added_I": "Al at 2.54, Al at 2.60, Al at 2.79, Hf at 3.17 Å", "shortest_new_or_shortened_unbridged_contacts_between_the_films_cations": ["Al11–Hf40 at 2.81 Å"], "other_minima": [{"uncorrected_energy_over_this_in_hse06_ev": 0.95, "unpaired_electrons": 2, "carriers": "some trapped elsewhere in the film"}], "unpaired_electrons_tried_in_either_method": [0, 2], "starts": {"HSE06": 3, "r²SCAN": 29}, "largest_force_ev_per_angstrom": 0.035, "relaxed_positions_of_atoms_that_moved_over_0.15_angstrom": {"Al3": [5.34, 3.44, 0.54], "Al10": [9.11, 7.33, -0.08], "Al11": [7.95, 1.38, 3.14], "Al13": [7.83, 7.32, 3.52], "Al16": [9.46, 2.13, 7.54], "Al17": [-0.65, 1.06, 4.93], "Al19": [2.92, 4.75, 3.35], "Al21": [11.19, 3.75, 3.93], "Al23": [7.79, 5.29, 1.09], "Al26": [5.35, 4.11, 4.96], "Al28": [0.79, 5.42, 6.34], "Hf29": [8.53, -0.09, 9.22], "Hf40": [8.63, 2.2, 0.54], "Hf42": [8.56, 5.03, 6.15], "O44": [5.44, 3.13, 9.82], "O45": [9.05, -0.02, 3.39], "O49": [9.46, 6.1, 1.22], "O51": [9.36, 8.1, 3.2], "O56": [4.5, 3.91, 3.34], "O58": [2.14, 4.0, 4.83], "O59": [4.24, 4.78, 0.57], "O61": [0.63, -0.25, 4.99], "O62": [10.31, 4.09, 5.48], "O64": [4.7, 0.01, 2.98], "O67": [8.51, 1.66, 4.95], "O70": [-0.23, 8.74, 0.47], "O71": [6.93, 6.19, 2.44], "O72": [1.32, 4.5, 2.58], "O78": [7.02, 3.7, 0.97], "O79": [6.34, 1.72, 3.77], "O80": [7.92, 8.31, 1.0], "O86": [9.27, 0.2, 0.23], "O92": [-0.17, 1.54, 6.67], "O93": [1.65, 4.39, 7.38], "O96": [9.91, 1.7, 9.18], "O105": [1.39, 8.36, 3.68], "O107": [0.24, 2.26, 3.95], "O110": [8.57, 6.64, 4.97], "I112": [8.81, 4.04, 3.13]}}]}